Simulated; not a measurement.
{"series": "on α-cristobalite SiO₂(101) with 4.9 single silanols per nm²: Ru(EtCp)(dmpd) binds at O–H and loses L as HL", "what_changes": "which ligand L reacts", "about": "These values are gathered from the members' own records, and the series may have further members that aren't given here. A pair of members is compared in the methods that have both. The methods disagree on it if two put it in opposite orders, each by more than any stated margin, and it's otherwise too close to tell if one is within that margin. Signs are counted likewise. A percentage is null where the mean size is within the margin. Agreement between methods doesn't show that they're right.", "quantities": [{"quantity": "the barrier from the lowest earlier minimum on the surface to the saddle, in eV", "methods_and_checks": ["Plane-wave PAW DFT on slabs in the DFT code, with no zero-point terms. A learned potential proposed the structures, r²SCAN+rVV10 converged them, and any other method is a single point on those. This sort of step missed our check against measurements. Against 4 measured apparent activation energies, of silanes with silica's OH and of water with Al–CH₃, with zero-point terms added, r²SCAN+rVV10 was off by 0.27 eV on average (31% of their mean size), and too low in 2. On the same structures the error was 0.26 eV (30%) in HSE06-D3(BJ), 0.28 eV (33%) in rev-vdW-DF2, 0.48 eV (56%) in RPBE. Of 5 differences over 0.3 eV between those cases, r²SCAN+rVV10 had the right sign in 3, and was off by 0.45 eV (55%) on average. One reference was measured in supercritical CO₂, and one is our slope through two measured rates. No barrier of a metal precursor, or on a nitride, was checked. As a rough test of energies, one molecule's ligand exchanges in r²SCAN+rVV10 released this share of a whole cycle's measured heat, which includes the film's condensation: 72% for Al₂O₃. RPBE has no dispersion term, so can put a state that dispersion binds, as it does a large adsorbed molecule, far too high. The methods' agreement is therefore also counted without it."], "members": [{"member": "EtCp", "r²SCAN+rVV10": 1.77, "HSE06-D3(BJ)": 1.99, "rev-vdW-DF2": 1.65, "RPBE": 1.68, "ωB97M-V": 2.0}, {"member": "dmpd", "r²SCAN+rVV10": 1.08, "HSE06-D3(BJ)": 1.25, "rev-vdW-DF2": 1.08, "RPBE": 1.36, "ωB97M-V": 1.13}], "agreement": {"margin": 0.03, "all methods but RPBE": {"on_each_member's_sign": {"agree": 2, "disagree": 0}, "on_each_pair's_order": {"agree": 1, "disagree": 0}}, "all methods": {"on_each_member's_sign": {"agree": 2, "disagree": 0}, "on_each_pair's_order": {"agree": 1, "disagree": 0}}, "HSE06-D3(BJ) against r²SCAN+rVV10": {"on_each_member's_sign": {"agree": 2, "disagree": 0}, "on_each_pair's_order": {"agree": 1, "disagree": 0}, "mean_difference": 0.195, "mean_absolute_difference_as_percent_of_the_mean_size": 13.7, "mean_absolute_difference_in_changes_between_members_as_percent_of_their_mean_size": 7.2}, "rev-vdW-DF2 against r²SCAN+rVV10": {"on_each_member's_sign": {"agree": 2, "disagree": 0}, "on_each_pair's_order": {"agree": 1, "disagree": 0}, "mean_difference": -0.06, "mean_absolute_difference_as_percent_of_the_mean_size": 4.2, "mean_absolute_difference_in_changes_between_members_as_percent_of_their_mean_size": 17.4}, "ωB97M-V against r²SCAN+rVV10": {"on_each_member's_sign": {"agree": 2, "disagree": 0}, "on_each_pair's_order": {"agree": 1, "disagree": 0}, "mean_difference": 0.14, "mean_absolute_difference_as_percent_of_the_mean_size": 9.8, "mean_absolute_difference_in_changes_between_members_as_percent_of_their_mean_size": 26.1}, "RPBE against r²SCAN+rVV10": {"on_each_member's_sign": {"agree": 2, "disagree": 0}, "on_each_pair's_order": {"agree": 1, "disagree": 0}, "mean_difference": 0.095, "mean_absolute_difference_as_percent_of_the_mean_size": 13.0, "mean_absolute_difference_in_changes_between_members_as_percent_of_their_mean_size": 53.6}}}, {"quantity": "the largest rise on the whole way from the reactants to the products, any desorption included, in eV", "methods_and_checks": ["Plane-wave PAW DFT on slabs in the DFT code, with no zero-point terms. A learned potential proposed the structures, r²SCAN+rVV10 converged them, and any other method is a single point on those. This sort of step missed our check against measurements. Against 4 measured apparent activation energies, of silanes with silica's OH and of water with Al–CH₃, with zero-point terms added, r²SCAN+rVV10 was off by 0.27 eV on average (31% of their mean size), and too low in 2. On the same structures the error was 0.26 eV (30%) in HSE06-D3(BJ), 0.28 eV (33%) in rev-vdW-DF2, 0.48 eV (56%) in RPBE. Of 5 differences over 0.3 eV between those cases, r²SCAN+rVV10 had the right sign in 3, and was off by 0.45 eV (55%) on average. One reference was measured in supercritical CO₂, and one is our slope through two measured rates. No barrier of a metal precursor, or on a nitride, was checked. As a rough test of energies, one molecule's ligand exchanges in r²SCAN+rVV10 released this share of a whole cycle's measured heat, which includes the film's condensation: 72% for Al₂O₃. RPBE has no dispersion term, so can put a state that dispersion binds, as it does a large adsorbed molecule, far too high. The methods' agreement is therefore also counted without it."], "members": [{"member": "EtCp", "r²SCAN+rVV10": 2.72, "HSE06-D3(BJ)": 2.79, "rev-vdW-DF2": 2.6, "RPBE": 1.85, "ωB97M-V": 2.88}, {"member": "dmpd", "r²SCAN+rVV10": 2.48, "HSE06-D3(BJ)": 2.45, "rev-vdW-DF2": 2.34, "RPBE": 1.45, "ωB97M-V": 2.44}], "agreement": {"margin": 0.03, "all methods but RPBE": {"on_each_member's_sign": {"agree": 2, "disagree": 0}, "on_each_pair's_order": {"agree": 1, "disagree": 0}}, "all methods": {"on_each_member's_sign": {"agree": 2, "disagree": 0}, "on_each_pair's_order": {"agree": 1, "disagree": 0}}, "HSE06-D3(BJ) against r²SCAN+rVV10": {"on_each_member's_sign": {"agree": 2, "disagree": 0}, "on_each_pair's_order": {"agree": 1, "disagree": 0}, "mean_difference": 0.02, "mean_absolute_difference_as_percent_of_the_mean_size": 1.9, "mean_absolute_difference_in_changes_between_members_as_percent_of_their_mean_size": 41.7}, "rev-vdW-DF2 against r²SCAN+rVV10": {"on_each_member's_sign": {"agree": 2, "disagree": 0}, "on_each_pair's_order": {"agree": 1, "disagree": 0}, "mean_difference": -0.13, "mean_absolute_difference_as_percent_of_the_mean_size": 5.0, "mean_absolute_difference_in_changes_between_members_as_percent_of_their_mean_size": 8.3}, "ωB97M-V against r²SCAN+rVV10": {"on_each_member's_sign": {"agree": 2, "disagree": 0}, "on_each_pair's_order": {"agree": 1, "disagree": 0}, "mean_difference": 0.06, "mean_absolute_difference_as_percent_of_the_mean_size": 3.8, "mean_absolute_difference_in_changes_between_members_as_percent_of_their_mean_size": 83.3}, "RPBE against r²SCAN+rVV10": {"on_each_member's_sign": {"agree": 2, "disagree": 0}, "on_each_pair's_order": {"agree": 1, "disagree": 0}, "mean_difference": -0.95, "mean_absolute_difference_as_percent_of_the_mean_size": 36.5, "mean_absolute_difference_in_changes_between_members_as_percent_of_their_mean_size": 66.7}}}, {"quantity": "the saddle's energy from the gas, in eV", "methods_and_checks": ["Plane-wave PAW DFT on slabs in the DFT code, with no zero-point terms. A learned potential proposed the structures, r²SCAN+rVV10 converged them, and any other method is a single point on those. This sort of step missed our check against measurements. Against 4 measured apparent activation energies, of silanes with silica's OH and of water with Al–CH₃, with zero-point terms added, r²SCAN+rVV10 was off by 0.27 eV on average (31% of their mean size), and too low in 2. On the same structures the error was 0.26 eV (30%) in HSE06-D3(BJ), 0.28 eV (33%) in rev-vdW-DF2, 0.48 eV (56%) in RPBE. Of 5 differences over 0.3 eV between those cases, r²SCAN+rVV10 had the right sign in 3, and was off by 0.45 eV (55%) on average. One reference was measured in supercritical CO₂, and one is our slope through two measured rates. No barrier of a metal precursor, or on a nitride, was checked. As a rough test of energies, one molecule's ligand exchanges in r²SCAN+rVV10 released this share of a whole cycle's measured heat, which includes the film's condensation: 72% for Al₂O₃. RPBE has no dispersion term, so can put a state that dispersion binds, as it does a large adsorbed molecule, far too high. The methods' agreement is therefore also counted without it."], "members": [{"member": "EtCp", "r²SCAN+rVV10": 0.67, "HSE06-D3(BJ)": 0.83, "rev-vdW-DF2": 0.66, "RPBE": 1.85, "ωB97M-V": 0.84}, {"member": "dmpd", "r²SCAN+rVV10": 0.06, "HSE06-D3(BJ)": 0.17, "rev-vdW-DF2": 0.19, "RPBE": 1.45, "ωB97M-V": 0.08}], "agreement": {"margin": 0.03, "all methods but RPBE": {"on_each_member's_sign": {"agree": 2, "disagree": 0}, "on_each_pair's_order": {"agree": 1, "disagree": 0}}, "all methods": {"on_each_member's_sign": {"agree": 2, "disagree": 0}, "on_each_pair's_order": {"agree": 1, "disagree": 0}}, "HSE06-D3(BJ) against r²SCAN+rVV10": {"on_each_member's_sign": {"agree": 2, "disagree": 0}, "on_each_pair's_order": {"agree": 1, "disagree": 0}, "mean_difference": 0.135, "mean_absolute_difference_as_percent_of_the_mean_size": 37.0, "mean_absolute_difference_in_changes_between_members_as_percent_of_their_mean_size": 8.2}, "rev-vdW-DF2 against r²SCAN+rVV10": {"on_each_member's_sign": {"agree": 2, "disagree": 0}, "on_each_pair's_order": {"agree": 1, "disagree": 0}, "mean_difference": 0.06, "mean_absolute_difference_as_percent_of_the_mean_size": 19.2, "mean_absolute_difference_in_changes_between_members_as_percent_of_their_mean_size": 23.0}, "ωB97M-V against r²SCAN+rVV10": {"on_each_member's_sign": {"agree": 2, "disagree": 0}, "on_each_pair's_order": {"agree": 1, "disagree": 0}, "mean_difference": 0.095, "mean_absolute_difference_as_percent_of_the_mean_size": 26.0, "mean_absolute_difference_in_changes_between_members_as_percent_of_their_mean_size": 24.6}, "RPBE against r²SCAN+rVV10": {"on_each_member's_sign": {"agree": 2, "disagree": 0}, "on_each_pair's_order": {"agree": 1, "disagree": 0}, "mean_difference": 1.29, "mean_absolute_difference_as_percent_of_the_mean_size": 352.1, "mean_absolute_difference_in_changes_between_members_as_percent_of_their_mean_size": 34.4}}}, {"quantity": "the adsorption energy, in eV", "methods_and_checks": ["Plane-wave PAW DFT on slabs in the DFT code, with no zero-point terms. A learned potential proposed the structures, r²SCAN+rVV10 converged them, and any other method is a single point on those. This sort of step missed our check against measurements. Against 4 measured apparent activation energies, of silanes with silica's OH and of water with Al–CH₃, with zero-point terms added, r²SCAN+rVV10 was off by 0.27 eV on average (31% of their mean size), and too low in 2. On the same structures the error was 0.26 eV (30%) in HSE06-D3(BJ), 0.28 eV (33%) in rev-vdW-DF2, 0.48 eV (56%) in RPBE. Of 5 differences over 0.3 eV between those cases, r²SCAN+rVV10 had the right sign in 3, and was off by 0.45 eV (55%) on average. One reference was measured in supercritical CO₂, and one is our slope through two measured rates. No barrier of a metal precursor, or on a nitride, was checked. As a rough test of energies, one molecule's ligand exchanges in r²SCAN+rVV10 released this share of a whole cycle's measured heat, which includes the film's condensation: 72% for Al₂O₃. RPBE has no dispersion term, so can put a state that dispersion binds, as it does a large adsorbed molecule, far too high. The methods' agreement is therefore also counted without it."], "members": [{"member": "EtCp", "r²SCAN+rVV10": -1.1, "HSE06-D3(BJ)": -1.17, "rev-vdW-DF2": -0.99, "RPBE": 0.17, "ωB97M-V": -1.16}, {"member": "dmpd", "r²SCAN+rVV10": -1.02, "HSE06-D3(BJ)": -1.08, "rev-vdW-DF2": -0.89, "RPBE": 0.09, "ωB97M-V": -1.05}], "agreement": {"margin": 0.03, "all methods but RPBE": {"on_each_member's_sign": {"agree": 2, "disagree": 0}, "on_each_pair's_order": {"agree": 1, "disagree": 0}}, "all methods": {"on_each_member's_sign": {"agree": 0, "disagree": 2}, "on_each_pair's_order": {"agree": 0, "disagree": 1}}, "HSE06-D3(BJ) against r²SCAN+rVV10": {"on_each_member's_sign": {"agree": 2, "disagree": 0}, "on_each_pair's_order": {"agree": 1, "disagree": 0}, "mean_difference": -0.065, "mean_absolute_difference_as_percent_of_the_mean_size": 6.1, "mean_absolute_difference_in_changes_between_members_as_percent_of_their_mean_size": 12.5}, "rev-vdW-DF2 against r²SCAN+rVV10": {"on_each_member's_sign": {"agree": 2, "disagree": 0}, "on_each_pair's_order": {"agree": 1, "disagree": 0}, "mean_difference": 0.12, "mean_absolute_difference_as_percent_of_the_mean_size": 11.3, "mean_absolute_difference_in_changes_between_members_as_percent_of_their_mean_size": 25.0}, "ωB97M-V against r²SCAN+rVV10": {"on_each_member's_sign": {"agree": 2, "disagree": 0}, "on_each_pair's_order": {"agree": 1, "disagree": 0}, "mean_difference": -0.045, "mean_absolute_difference_as_percent_of_the_mean_size": 4.2, "mean_absolute_difference_in_changes_between_members_as_percent_of_their_mean_size": 37.5}, "RPBE against r²SCAN+rVV10": {"on_each_member's_sign": {"agree": 0, "disagree": 2}, "on_each_pair's_order": {"agree": 0, "disagree": 1}, "mean_difference": 1.19, "mean_absolute_difference_as_percent_of_the_mean_size": 112.3, "mean_absolute_difference_in_changes_between_members_as_percent_of_their_mean_size": 200.0}}}, {"quantity": "the reaction energy, in eV", "methods_and_checks": ["Plane-wave PAW DFT on slabs in the DFT code, with no zero-point terms. A learned potential proposed the structures, r²SCAN+rVV10 converged them, and any other method is a single point on those. This sort of step missed our check against measurements. Against 4 measured apparent activation energies, of silanes with silica's OH and of water with Al–CH₃, with zero-point terms added, r²SCAN+rVV10 was off by 0.27 eV on average (31% of their mean size), and too low in 2. On the same structures the error was 0.26 eV (30%) in HSE06-D3(BJ), 0.28 eV (33%) in rev-vdW-DF2, 0.48 eV (56%) in RPBE. Of 5 differences over 0.3 eV between those cases, r²SCAN+rVV10 had the right sign in 3, and was off by 0.45 eV (55%) on average. One reference was measured in supercritical CO₂, and one is our slope through two measured rates. No barrier of a metal precursor, or on a nitride, was checked. As a rough test of energies, one molecule's ligand exchanges in r²SCAN+rVV10 released this share of a whole cycle's measured heat, which includes the film's condensation: 72% for Al₂O₃. RPBE has no dispersion term, so can put a state that dispersion binds, as it does a large adsorbed molecule, far too high. The methods' agreement is therefore also counted without it."], "members": [{"member": "EtCp", "r²SCAN+rVV10": 1.18, "HSE06-D3(BJ)": 1.28, "rev-vdW-DF2": 1.24, "RPBE": 1.48, "ωB97M-V": 1.27}, {"member": "dmpd", "r²SCAN+rVV10": 1.03, "HSE06-D3(BJ)": 0.96, "rev-vdW-DF2": 1.1, "RPBE": 1.22, "ωB97M-V": 0.86}], "agreement": {"margin": 0.03, "all methods but RPBE": {"on_each_member's_sign": {"agree": 2, "disagree": 0}, "on_each_pair's_order": {"agree": 1, "disagree": 0}}, "all methods": {"on_each_member's_sign": {"agree": 2, "disagree": 0}, "on_each_pair's_order": {"agree": 1, "disagree": 0}}, "HSE06-D3(BJ) against r²SCAN+rVV10": {"on_each_member's_sign": {"agree": 2, "disagree": 0}, "on_each_pair's_order": {"agree": 1, "disagree": 0}, "mean_difference": 0.015, "mean_absolute_difference_as_percent_of_the_mean_size": 7.7, "mean_absolute_difference_in_changes_between_members_as_percent_of_their_mean_size": 113.3}, "rev-vdW-DF2 against r²SCAN+rVV10": {"on_each_member's_sign": {"agree": 2, "disagree": 0}, "on_each_pair's_order": {"agree": 1, "disagree": 0}, "mean_difference": 0.065, "mean_absolute_difference_as_percent_of_the_mean_size": 5.9, "mean_absolute_difference_in_changes_between_members_as_percent_of_their_mean_size": 6.7}, "ωB97M-V against r²SCAN+rVV10": {"on_each_member's_sign": {"agree": 2, "disagree": 0}, "on_each_pair's_order": {"agree": 1, "disagree": 0}, "mean_difference": -0.04, "mean_absolute_difference_as_percent_of_the_mean_size": 11.8, "mean_absolute_difference_in_changes_between_members_as_percent_of_their_mean_size": 173.3}, "RPBE against r²SCAN+rVV10": {"on_each_member's_sign": {"agree": 2, "disagree": 0}, "on_each_pair's_order": {"agree": 1, "disagree": 0}, "mean_difference": 0.245, "mean_absolute_difference_as_percent_of_the_mean_size": 22.2, "mean_absolute_difference_in_changes_between_members_as_percent_of_their_mean_size": 73.3}}}]}